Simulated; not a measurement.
{"formula": "Cs2K3NaBr6", "space_group": "C2/m", "property": "refractive index and optical absorption", "method": {"name": "r²SCAN+rVV10 by independent particles, moved to HSE06's gap, without excitons, local fields, phonons or spin–orbit coupling", "program": "dft", "known_error": "In our tests on 54 crystals with direct gaps over 1.2 eV, it missed the refractive index measured below the gap by 3% on average, while Abbe numbers were about a quarter too high, and absorption near the edge was often only half the measured."}, "notes": ["The onsets rest on HSE06's gap, which is too narrow in such halides, and leave out excitons, which lower a real edge and so take back part of that error. In our tests on five, that gap lay from 1.5 eV under the measured edge of absorption to 0.3 above it.", "The remaining notes are on the crystal's structure and ground state.", "The gap of a halide in r²SCAN+rVV10 is typically 25 to 35% too narrow, by our tests."], "caution": "Some of these results are doubtful; see the notes after them.", "values": {"refractive_index_at_long_wavelengths": 1.63, "electronic_permittivity": 2.65, "refractive_index_at_589_nm": 1.65, "birefringence_at_long_wavelengths": 0.002, "birefringence_at_589_nm": 0.003, "abbe_number": 37, "onset_of_direct_absorption_at_1_per_μm_eV": 5.45, "onset_above_band_gap_eV": 0.05, "onset_of_direct_absorption_at_10_per_μm_eV": 6.25, "direct_absorption_at_589_nm_per_μm": 0, "efficiency_of_an_ideal_solar_cell_0.5_μm_thick_by_direct_absorption_percent": 0.0}, "structure": {"cell": {"a": 8.288, "b": 14.244, "c": 8.124, "beta": 109.81}, "sites": [["Cs", "4g", 0, 0.1662, 0], ["K", "2c", 0, 0, 0.5], ["K", "4h", 0, 0.3291, 0.5], ["Na", "2b", 0, 0.5, 0], ["Br", "4i", 0.2918, 0, 0.2505], ["Br", "8j", 0.2405, 0.3477, 0.2629]], "relaxed_in": "r²SCAN+rVV10", "starting_structure": "a calculated one from the Alexandria database"}, "ground_state": {"method": "r²SCAN+rVV10", "program": "dft", "energy_above_hull_meV_per_atom": 52, "magnetic_order": "none"}, "notes_on_the_results": {"notes": ["Every transition is moved up by 0.64 eV, which makes the least direct gap 5.40 eV, as in HSE06. That is also its band gap.", "The transition across r²SCAN+rVV10's least direct gap, at Γ, is allowed: its Kane energy 2|p|²/m is 1.98 eV, as a mean over polarisations. Another strong transition lies only 0.05 eV higher, and isn't counted.", "The polarisations' onsets lie close together: their spread, from where one reaches 1 per μm to where all do, is 0.05 eV.", "Up to 12 eV, the mean ε₂, smoothed by 0.1 eV, has peaks of 3.5 at 7.9 eV and 4.2 at 10.1 eV.", "Spin–orbit coupling, which is left out, narrows the least direct gap by 0.16 eV, and may move the onsets by as much."]}, "run_times": {"this_property": ["HSE06 single point with band energies (12 atoms, 18 k-points, bands at 4 k-points): 16 s on 16 vCPUs (Intel Xeon).", "r²SCAN+rVV10 single point with independent-particle optics (12 atoms, 36 k-points, 124 bands, k·p interpolation between the k-points): 86 s on 4 vCPUs (Intel Xeon).", "r²SCAN+rVV10 single point with independent-particle optics (12 atoms, 36 k-points, 1 k-point for the optics, 41 empty bands): 46 s on 4 vCPUs (Intel Xeon).", "Together these used 13 vCPU-minutes."]}}